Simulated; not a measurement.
{"formula": "Ti3NbMn", "space_group": "C2/m", "property": "optical response and colour of a metal", "method": {"name": "r²SCAN", "program": "dft", "known_error": "In our tests on 21 metals, its reflectance near 633 nm missed the measured one by 4 percentage points in the median, but by 19 to 28 in copper, TiN and AuAl₂, and in an earlier test by 38 in VN."}, "notes": ["The spectrum is that of independent particles, without local fields or spin–orbit coupling. The free electrons' damping isn't calculated, but taken as 0.1 eV. The transitions between bands are smeared by 0.1 eV, and their lifetimes, which would smooth peaks and dips, are left out.", "A reflectance is a flat surface's at normal incidence, and the colour is that of its mirror reflection in daylight. They and ε are means over polarisations. The film is free-standing and has that mean ε, and the sunlight is AM1.5G. The sphere is far smaller than the wavelength, and a value for a range is a mean over photon energy. The dip is the lowest clear local minimum from 390 to 750 nm, and its place is only rough.", "The lowest plasmon is taken as the first energy at which ε₁ rises through zero with an ε₂ under 2, or under 5 if that zero is sharp. The strongest peak of energy loss can lie far higher. Over 8 eV ε₁ often grazes zero, so the plasmon can be many eV wide, and another zero could have counted. Its energy hasn't been tested against measurement."], "structure": {"cell": {"a": 15.655, "b": 3.02, "c": 6.842, "beta": 102.89}, "sites": [["Ti", "4i", 0.003, 0, 0.207], ["Ti", "4i", 0.1853, 0, 0.8823], ["Ti", "4i", 0.1983, 0, 0.3199], ["Nb", "4i", 0.4032, 0, 0.4548], ["Mn", "4i", 0.3989, 0, 0.9408]], "relaxed_in": "r²SCAN", "starting_structure": "a calculated one from the Alexandria database"}, "values": {"unscreened_plasma_energy_of_free_electrons_eV": 3.13, "least_unscreened_plasma_energy_over_polarisations_eV": 2.17, "polarisation_of_plasmon_and_onset": "in the direction in which the crystal conducts best", "lowest_plasmon_eV": 9.91, "interband_onset_eV": null, "reflectance_percent": {"450 nm": 58, "550 nm": 58, "633 nm": 58, "650 nm": 58}, "permittivity_at_633_nm": {"ε1": 3.0, "ε2": 29}, "dip_in_reflectance": {"wavelength_nm": 400, "reflectance_percent": 56}, "interband_ε2": {"0.5 eV": 85, "0.75 eV": 66, "1 eV": 50, "1.25 eV": 37, "1.5 eV": 32, "2 eV": 29, "3 eV": 21, "5 eV": 9.8}, "colour_CIELAB": {"L*": 81, "a*": 0, "b*": 0, "C*": 0}, "sunlight_absorbed_by_an_opaque_piece_percent": 38, "daylight_through_a_10_nm_film_percent": 15, "width_of_hyperbolic_range_eV": 0.0, "absorption_of_a_small_sphere_in_water_um2_per_um3": {"400 to 700 nm": 10, "700 to 1350 nm": 3.9}, "mean_interband_ε2_from_800_to_2500_nm": 52}, "ground_state": {"method": "r²SCAN", "program": "dft", "energy_above_hull_meV_per_atom": 42, "magnetic_order": "none"}, "notes_on_the_results": {"notes": ["The free electrons' plasma energy is 3.13 eV (4.3 along b, 2.5 nearly perpendicular to the ab plane and 2.2 at 3° from a). The plasmon is given for light polarised in the direction in which the crystal conducts best. That polarisation's ε₁ first rises through zero at 1.19 eV, but with an ε₂ of 34 that is too damped to count as a plasmon. The lowest zero that is sharp, or has little loss, is the plasmon at 9.91 eV.", "For light polarised in the direction in which the crystal conducts best, the ε₂ of the transitions between bands is already over 1 at 0.3 eV, the lowest energy that is looked at, so no onset is given. A clear window, in which it stays under 1 just above the plasmon, is looked for only where the plasmon lies under 5 eV.", "At 633 nm, depending on the polarisation, the reflectance runs from 57 to 60%, a contrast of 3 points.", "The absorption of a small sphere of it in water has no strong, clear peak between 0.5 and 5 eV, but rises to 42 μm² per μm³ by 5 eV. The sphere's plasmon needs ε₁ near −3.5 and a small ε₂.", "From 0.3 eV, the lowest energy that is looked at, to 1.88 eV, ε₁ is negative for one polarisation and positive for another, and that is the widest of several such stretches. But to count as hyperbolic it has to be larger in size than ε₂ in both, and no such range is 0.05 eV wide. Within that stretch it comes nearest at 1.32 eV, where ε is −10 + 39i perpendicular to the bc plane and 9.2 + 35i along c."]}, "run_times": {"this_property": ["r²SCAN single point with independent-particle optics (10 atoms, 392 k-points, 196-point k-mesh for the optics, 164 bands, k·p interpolation between the k-points): 40 s on 16 vCPUs (AMD EPYC)."]}}